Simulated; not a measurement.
{"formula": "SrMg3", "space_group": "R-3m", "property": "plasma frequency and Fermi velocity", "method": {"name": "r²SCAN", "program": "The DFT code and BoltzTraP2 26.3.1", "known_error": "In our tests on 28 metals, its plasma frequencies missed the measured ones by 13% in the median and were mostly too high, most of all in the magnets Fe and FeSn, at 1.7 and 2.6 times the measured."}, "notes": ["BoltzTraP2 interpolated the bands from 3737 irreducible k-points. The sums over the Fermi surface are at 300 K, without spin–orbit coupling. The plasma frequency is Drude's, unscreened. All electrons are taken to have one mean free path λ, which isn't calculated. Correlations that make electrons heavier are left out."], "values": {"plasma_frequency_eV": 4.3, "rms_fermi_velocity_1e5_m_per_s": 5.76, "resistivity_times_mean_free_path_1e-16_ohm_m2": 17.0, "lowest_plasma_frequency_eV": 4.15, "highest_plasma_frequency_eV": 4.58, "resistivity_times_mean_free_path_along_best_axis_1e-16_ohm_m2": 14.8, "resistivity_times_mean_free_path_along_worst_axis_1e-16_ohm_m2": 18.3}, "structure": {"cell": {"a": 6.352, "c": 30.552}, "sites": [["Sr", "3a", 0, 0, 0], ["Sr", "6c", 0, 0, 0.143], ["Mg", "3b", 0, 0, 0.5], ["Mg", "6c", 0, 0, 0.3336], ["Mg", "18h", 0.1659, 0.8341, 0.2513]], "relaxed_in": "r²SCAN", "starting_structure": "a calculated one from the Alexandria database"}, "ground_state": {"method": "r²SCAN", "program": "dft", "energy_above_hull_meV_per_atom": 11, "magnetic_order": "none"}, "notes_on_the_results": {"notes": ["The plasma frequency is 4.15 eV in the ab plane and 4.58 along c, with a root mean square of 4.30. On their own k-mesh, these sums have 0.63 states per eV and atom at the Fermi level.", "The resistivity times λ is 18.3 × 10⁻¹⁶ Ω m² in the ab plane and 14.8 along c, with a harmonic mean of 17.0.", "The remaining notes are on the crystal's structure and ground state.", "The crystal's relaxation began in space group C2/m with 12 atoms in the primitive cell, and ended within 0.03 Å of the higher symmetry of space group R-3m."]}, "run_times": {"this_property": ["r²SCAN single point with band energies, 10 runs (12 atoms, 147 k-points): from 11 s (bands at 73 k-points) to 56 s (bands at 1,869 k-points) on 16 vCPUs (AMD EPYC), summing to 4.6 min.", "BoltzTraP2, band interpolation and Boltzmann transport, 4 runs (12 atoms): from 4 s (9 bands, 73 irreducible k-points) to 10 s (9 bands, 1,276 irreducible k-points) on 4 vCPUs (AMD EPYC), summing to 26 s.", "BoltzTraP2, band interpolation and Boltzmann transport (12 atoms, 9 bands, 3,737 irreducible k-points): 35 s on 32 vCPUs (AMD EPYC).", "Together these used 94 vCPU-minutes."]}}